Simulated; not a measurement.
{"material": "amorphous SiO₂/largely crystalline HfO₂ with an oxide layer of 75% Yb and 25% In", "family": "dipole layers between amorphous silica and largely crystalline hafnia", "design": {"dopant": "Yb", "codopant": "In", "share": 25}, "added_cations_1e14_per_cm2": {"In": 1.81, "Yb": 5.44}, "method": "Learned potentials made this structure. NEP89 quenched the two films, and PET-MAD relaxed them, and then, with every mass set to 25 u, melted the middle of the stack at 5000 K, held it at 3200 K for 4.5 ps, cooled it to 1400 K in 9 ps and then to 100 K, and relaxed it. r²SCAN in VASP at 420 eV (PAW, Γ point, dipole correction) then relaxed it for up to 12 steps, towards 0.12 eV/Å. Atoms tagged 0 stayed where the potentials put them, and those tagged 2 moved as one body. A threshold shift is the vacuum step of a blank, which is the same stack with a layer of HfO₂, less this stack's. The learned potential is poor for open 4f shells, so it melted Lu in place of Yb, and only the DFT relaxation tells the two apart. There Yb is trivalent, with its 4f electrons held in the core, so their levels are left out of the gap. Our DFT code has no PAW file of Eu, Gd or Yb with 4f in the core, so VASP calculated these cells. The undoped ones are our DFT code's.", "check_against_measurements": "This method missed its check: for six elements, differences between mean shifts were 0.32 V off, where 0.25 was allowed and predicting no change gives 0.44. That supports a large change's direction, and not its size. The other quantities are unchecked. No measured shift was compared for In. No measured shift was compared for Yb.", "limits": "There is no silicon channel, gate metal or fixed charge, and the layer was put at the interface by hand. The potentials have no explicit long-range electrostatics. PET-MAD's energies favour large dipoles more than r²SCAN's do, so it probably exaggerates differences between layers. The slab's free faces can set its gap. The melt's height is fixed by an assumed volume for each oxide, which the added thickness mostly repeats.", "note": "This is one small glass. Its step scatters from glass to glass by 0.6 to 1.2 V, depending on the layer, so only the mean of many is a prediction. A state's shares are of its weight inside VASP's PAW spheres, and another division would give other shares.", "zero_of_the_shifts": "The blank only adds HfO₂ to HfO₂, which should shift nothing, yet its vacuum step lies 0.26 ± 0.05 V from that of the stack with no layer, for an unknown cause. So the zero of these shifts is unsure by about that much, and those from the blank were mostly more negative than the measured ones. This layer's mean shift is negative from the blank and positive from the stack with no layer, so the calculation doesn't show which way it moves a threshold.", "threshold_shift_of_all_cells_V": {"mean": -0.165, "standard_error": 0.072, "cells": 125, "mean_from_the_stack_with_no_layer": 0.103}, "left_out_of_the_mean_because": "the gap was under 0.2 eV", "r2SCAN": {"vacuum_step_hafnia_less_silica_eV": -0.132, "slab_gap_eV": 0.016, "highest_filled_state_shares": {"Si": 0.0, "O": 0.49, "Hf": 0.01, "Yb": 0.02, "In": 0.48}, "lowest_empty_state_shares": {"Si": 0.0, "O": 0.9, "Hf": 0.04, "Yb": 0.03, "In": 0.03}, "threshold_shift_V": -1.135, "largest_force_left_eV_per_angstrom": 0.846, "dopants": {"In": {"effective_coordination_number": 4.04, "oxygen_bond_angstrom": 2.191, "share_of_its_oxygens_on_Si": 0.25, "share_of_its_oxygens_on_Hf": 0.75}, "Yb": {"effective_coordination_number": 5.64, "oxygen_bond_angstrom": 2.213, "share_of_its_oxygens_on_Si": 0.29, "share_of_its_oxygens_on_Hf": 0.86}}, "Si_O_Si_bridges": 43, "oxygens_on_one_Si": 10, "O_O_bonds": 0}, "structure_from_the_learned_potentials": {"cell_angstrom": [10.5, 10.5, 29.0], "elements": "Si O Si O O O O O O Si O O Si O O O Si O O O Si O O O Si O O O O O Si O Si Si Si Si Si Si O O O O O Si Si O O O Si O O Si O Si Si O O Si O Si O O O O Si O O O O O Si O O O O Hf O O O O Hf O O Hf O Hf Hf O O O O O Hf O Hf O Hf O Hf Hf Hf O Hf O Hf O Hf O Hf O O Hf O O Hf O Hf O O O O O O Hf Hf Hf Hf O O O O Hf O O O O O O O O O Hf O O O Yb O O Yb O O O O O O O In Yb Yb Yb O In Yb O", "tags": "11010110011110111000000011111010111100011100100100101001100110111001000112222112122212121111211211121212221122211211221112111221122222221111221211111111111111111111", "positions_angstrom": [[8.552, 2.689, 12.525], [8.516, 1.018, 12.361], [9.562, 9.841, 6.459], [10.005, 9.396, 11.581], [8.583, 8.67, 5.851], [9.555, 3.181, 11.311], [0.872, 1.312, 11.808], [3.155, 3.699, 8.014], [9.185, 4.072, 5.754], [4.401, 6.977, 10.567], [1.614, 9.868, 10.232], [1.63, 9.56, 13.078], [7.355, 8.063, 9.759], [2.905, 9.26, 7.746], [4.06, 0.137, 9.813], [5.931, 3.219, 9.999], [2.963, 9.516, 9.398], [1.441, 1.63, 7.45], [7.373, 2.01, 5.934], [2.531, 6.176, 7.464], [7.741, 3.559, 6.385], [5.068, 5.57, 7.744], [2.299, 7.861, 5.523], [6.284, 1.317, 8.205], [0.953, 10.174, 11.729], [1.242, 2.895, 9.727], [8.562, 7.31, 10.575], [4.75, 4.372, 12.029], [4.313, 1.967, 11.782], [8.574, 0.166, 7.476], [4.436, 5.41, 13.186], [7.752, 3.458, 8.041], [4.626, 0.415, 11.347], [7.014, 2.464, 9.09], [5.53, 3.055, 11.585], [7.76, 0.488, 10.998], [7.122, 0.737, 6.949], [2.515, 6.272, 5.846], [0.587, 4.054, 7.469], [4.262, 9.729, 12.312], [9.368, 6.084, 14.795], [3.758, 5.639, 9.855], [2.121, 0.061, 5.546], [1.067, 1.28, 5.881], [9.401, 7.905, 11.905], [4.037, 5.784, 5.369], [10.129, 0.573, 5.546], [3.41, 8.089, 10.0], [3.575, 5.255, 8.298], [0.416, 9.106, 6.971], [6.97, 3.087, 12.36], [7.108, 8.424, 6.55], [0.099, 6.84, 12.108], [5.492, 5.781, 6.183], [1.964, 9.177, 6.42], [7.696, 9.572, 10.216], [2.295, 1.694, 18.175], [1.657, 3.068, 8.186], [7.347, 8.009, 8.109], [0.67, 2.854, 11.278], [5.938, 7.395, 10.24], [6.373, 9.893, 6.39], [6.216, 0.646, 11.323], [1.302, 4.125, 12.039], [8.722, 7.582, 14.817], [0.985, 2.749, 5.172], [1.237, 5.369, 5.298], [8.129, 1.634, 9.904], [6.233, 7.219, 5.917], [6.572, 4.59, 5.857], [0.334, 4.105, 5.869], [5.718, 5.687, 14.085], [5.86, 6.789, 18.006], [2.297, 8.236, 22.008], [0.534, 3.302, 23.823], [4.045, 7.122, 22.295], [5.791, 5.715, 21.809], [0.579, 1.699, 20.215], [4.001, 1.659, 20.152], [7.55, 0.495, 23.76], [5.754, 0.293, 19.482], [4.042, 3.306, 23.821], [0.54, 0.493, 23.766], [4.039, 1.871, 22.296], [0.491, 0.716, 15.552], [0.546, 7.119, 22.301], [9.182, 5.484, 19.604], [7.537, 3.305, 23.819], [3.379, 9.609, 15.359], [5.652, 1.91, 18.1], [7.349, 7.547, 15.717], [1.693, 7.348, 14.79], [9.288, 4.455, 23.396], [9.563, 4.095, 17.872], [5.768, 5.77, 19.74], [2.284, 0.459, 21.811], [9.195, 0.192, 19.709], [7.384, 4.657, 16.468], [3.942, 2.972, 18.296], [2.287, 4.454, 23.396], [1.329, 9.486, 15.353], [5.789, 2.986, 22.001], [2.66, 5.55, 16.258], [4.038, 5.746, 23.762], [0.535, 1.868, 22.294], [4.052, 8.554, 23.823], [9.199, 4.148, 15.719], [7.438, 9.635, 19.899], [5.79, 4.456, 23.39], [7.545, 8.555, 23.821], [5.796, 8.239, 22.0], [0.591, 2.92, 18.586], [0.622, 6.87, 20.144], [9.288, 5.715, 21.815], [2.296, 5.637, 19.66], [0.563, 9.677, 19.827], [9.298, 9.707, 23.392], [9.299, 8.236, 22.008], [3.987, 6.834, 20.217], [9.519, 1.516, 18.196], [8.442, 7.969, 13.216], [0.55, 8.552, 23.828], [3.902, 9.711, 19.328], [5.964, 5.974, 16.052], [2.274, 0.292, 19.675], [7.541, 1.871, 22.29], [5.798, 9.704, 23.391], [7.526, 6.869, 20.225], [1.777, 9.34, 17.335], [5.793, 0.462, 21.809], [7.536, 5.747, 23.768], [7.545, 7.122, 22.295], [4.042, 0.495, 23.765], [2.287, 2.983, 22.011], [9.294, 0.462, 21.805], [2.282, 5.71, 21.813], [5.938, 9.64, 17.754], [7.37, 4.47, 19.459], [0.508, 4.384, 19.961], [4.379, 4.45, 16.735], [0.54, 5.744, 23.773], [2.297, 9.704, 23.397], [7.567, 1.631, 20.063], [9.288, 2.989, 22.003], [8.353, 2.31, 16.079], [0.392, 8.107, 18.372], [4.165, 6.788, 12.195], [9.16, 9.498, 17.967], [7.626, 2.847, 18.077], [4.155, 7.034, 15.9], [4.211, 4.384, 19.642], [9.718, 8.779, 15.373], [0.868, 4.606, 15.658], [9.165, 6.813, 18.168], [2.17, 4.222, 18.038], [3.101, 5.225, 14.071], [0.579, 5.753, 10.223], [3.957, 8.716, 17.286], [9.157, 0.388, 16.274], [0.87, 5.562, 13.709], [9.185, 3.392, 13.821], [7.474, 8.207, 18.238], [3.468, 8.388, 13.698], [2.258, 6.76, 17.918]]}, "structure_after_r2SCAN": {"cell_angstrom": [10.5, 10.5, 29.0], "elements": "Si O Si O O O O O O Si O O Si O O O Si O O O Si O O O Si O O O O O Si O Si Si Si Si Si Si O O O O O Si Si O O O Si O O Si O Si Si O O Si O Si O O O O Si O O O O O Si O O O O Hf O O O O Hf O O Hf O Hf Hf O O O O O Hf O Hf O Hf O Hf Hf Hf O Hf O Hf O Hf O Hf O O Hf O O Hf O Hf O O O O O O Hf Hf Hf Hf O O O O Hf O O O O O O O O O Hf O O O Yb O O Yb O O O O O O O In Yb Yb Yb O In Yb O", "tags": "11010110011110111000000011111010111100011100100100101001100110111001000112222112122212121111211211121212221122211211221112111221122222221111221211111111111111111111", "positions_angstrom": [[8.522, 2.797, 12.485], [8.545, 1.117, 12.365], [9.562, 9.841, 6.459], [10.0, 9.509, 11.418], [8.583, 8.67, 5.851], [9.505, 3.254, 11.216], [0.857, 1.395, 11.781], [3.155, 3.699, 8.014], [9.185, 4.072, 5.754], [4.354, 6.996, 10.545], [1.659, 9.993, 10.16], [1.613, 9.606, 12.954], [7.309, 8.07, 9.738], [2.905, 9.26, 7.746], [4.162, 0.1, 9.794], [5.919, 3.212, 10.004], [3.004, 9.55, 9.367], [1.441, 1.63, 7.45], [7.373, 2.01, 5.934], [2.531, 6.176, 7.464], [7.741, 3.559, 6.385], [5.068, 5.57, 7.744], [2.299, 7.861, 5.523], [6.284, 1.317, 8.205], [0.959, 10.26, 11.626], [1.218, 2.953, 9.715], [8.606, 7.325, 10.436], [4.656, 4.343, 12.029], [4.286, 1.931, 11.767], [8.574, 0.166, 7.476], [4.337, 5.436, 13.13], [7.752, 3.458, 8.041], [4.66, 0.386, 11.35], [7.007, 2.464, 9.089], [5.486, 3.051, 11.584], [7.771, 0.506, 11.027], [7.122, 0.737, 6.949], [2.515, 6.272, 5.846], [0.587, 4.054, 7.469], [4.307, 9.664, 12.272], [9.288, 6.304, 14.609], [3.695, 5.648, 9.852], [2.121, 0.061, 5.546], [1.067, 1.28, 5.881], [9.388, 8.028, 11.738], [4.037, 5.784, 5.369], [10.129, 0.573, 5.546], [3.368, 8.098, 9.963], [3.575, 5.255, 8.298], [0.416, 9.106, 6.971], [6.935, 3.155, 12.358], [7.108, 8.424, 6.55], [0.112, 6.964, 11.958], [5.492, 5.781, 6.183], [1.964, 9.177, 6.42], [7.62, 9.558, 10.288], [2.12, 2.082, 18.009], [1.657, 3.068, 8.186], [7.347, 8.009, 8.109], [0.61, 2.894, 11.233], [5.912, 7.368, 10.239], [6.373, 9.893, 6.39], [6.241, 0.691, 11.409], [1.196, 4.285, 11.888], [8.632, 7.804, 14.652], [0.985, 2.749, 5.172], [1.237, 5.369, 5.298], [8.124, 1.614, 9.893], [6.233, 7.219, 5.917], [6.572, 4.59, 5.857], [0.334, 4.105, 5.869], [5.626, 5.826, 13.98], [5.684, 7.118, 17.813], [2.128, 8.635, 21.811], [0.364, 3.701, 23.626], [3.876, 7.521, 22.098], [5.622, 6.114, 21.612], [0.389, 2.085, 20.02], [3.834, 2.042, 19.956], [7.381, 0.894, 23.563], [5.518, 0.682, 19.322], [3.872, 3.705, 23.625], [0.371, 0.892, 23.569], [3.87, 2.27, 22.1], [0.351, 0.938, 15.18], [0.376, 7.518, 22.105], [9.054, 5.852, 19.439], [7.368, 3.704, 23.622], [3.262, 9.803, 15.212], [5.478, 2.262, 17.947], [7.241, 7.775, 15.498], [1.608, 7.433, 14.716], [9.119, 4.854, 23.2], [9.399, 4.444, 17.699], [5.597, 6.11, 19.578], [2.115, 0.858, 21.615], [9.119, 0.608, 19.518], [7.26, 4.942, 16.323], [3.784, 3.327, 18.138], [2.118, 4.853, 23.2], [1.212, 9.727, 15.113], [5.62, 3.386, 21.805], [2.55, 5.845, 16.146], [3.869, 6.145, 23.566], [0.366, 2.268, 22.098], [3.883, 8.953, 23.626], [9.076, 4.425, 15.6], [7.28, 10.144, 19.758], [5.621, 4.855, 23.194], [7.376, 8.954, 23.624], [5.627, 8.638, 21.803], [0.447, 3.322, 18.41], [0.468, 7.24, 19.94], [9.119, 6.114, 21.619], [2.169, 6.028, 19.502], [0.414, 10.069, 19.616], [9.129, 10.106, 23.196], [9.13, 8.636, 21.811], [3.841, 7.212, 20.013], [9.421, 1.882, 17.98], [8.413, 8.127, 13.022], [0.381, 8.95, 23.632], [3.696, 10.109, 19.14], [5.847, 6.248, 15.914], [2.096, 0.699, 19.524], [7.372, 2.27, 22.094], [5.629, 10.103, 23.195], [7.341, 7.306, 20.004], [1.589, 9.641, 17.103], [5.624, 0.861, 21.612], [7.367, 6.146, 23.572], [7.376, 7.521, 22.099], [3.873, 0.894, 23.568], [2.118, 3.382, 21.814], [9.125, 0.86, 21.608], [2.113, 6.11, 21.616], [5.752, 9.94, 17.672], [7.238, 4.846, 19.323], [0.35, 4.761, 19.765], [4.281, 4.794, 16.62], [0.37, 6.143, 23.577], [2.128, 10.103, 23.2], [7.42, 2.009, 19.878], [9.118, 3.388, 21.806], [8.229, 2.62, 15.897], [0.229, 8.472, 18.198], [4.041, 6.791, 12.14], [8.975, 9.853, 17.832], [7.45, 3.207, 17.882], [4.052, 7.31, 15.659], [4.065, 4.752, 19.47], [9.64, 8.973, 15.223], [0.728, 4.814, 15.576], [9.023, 7.154, 17.984], [2.042, 4.61, 17.888], [2.99, 5.28, 14.011], [0.517, 5.694, 10.3], [3.754, 8.958, 17.168], [9.08, 0.705, 16.099], [0.8, 5.705, 13.645], [9.216, 3.618, 13.685], [7.315, 8.538, 18.099], [3.471, 8.416, 13.733], [2.202, 7.135, 17.74]]}, "run_times": ["melt and quench of 2 cells with the learned potential PET-MAD, 64 runs (164 atoms): 4,088 to 6,541 s each on 4 vCPUs (AMD EPYC).", "r²SCAN relaxation in VASP, 127 runs (164 atoms): 902 to 9,894 s each on 16 vCPUs (AMD EPYC, Intel Xeon).", "HSE06 single point in VASP, 4 runs (164 atoms): 1,234 to 2,274 s each on 16 vCPUs (AMD EPYC).", "r²SCAN relaxation in VASP, with no result as it passed its time limit: 24,004 s on 16 vCPUs (AMD EPYC)."]}